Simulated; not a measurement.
{"formula": "NbMnIrGa", "space_group": "F-43m", "property": "orbital make-up of the electronic states", "method": {"name": "r²SCAN, with Löwdin's projections of the states", "program": "our DFT code", "known_error": "In our tests on 61 crystals, our DFT code and VASP agreed within 0.05 eV on a centre and 1 point on a share nine times in ten, but another choice of orbitals often changes a share by 10 to 60% of itself, and typically moves a centre by 0.1 eV, or by 0.3 for an early metal's d and 0.7 for a metal's p."}, "notes": ["Our DFT code projects the states on free atoms' orbitals, made orthogonal by Löwdin's method, and our own script averages over energy, so counts and shares are approximate.", "A shell's centre is the mean energy of the middle 80% of its filled states, over all its element's atoms, and its marks are the means around their 10% and 90% points. Its count includes its share of the bonds, so a formally empty shell has one too.", "Energies are from the Fermi level, and states are counted down to −12 eV, or −17 for Nb 4d, Ga 4s and Ga 4p. A shell may have gaps between its marks, so its centre is a mean and needn't be a level. Weight in a distant band can pull a mark far out, and the centre too.", "Densities of states are of both spins, and are converged to about 5%, except beside narrow peaks and in dips. Those at the Fermi level are averaged over about 0.1 eV, so beside a steep edge they take in its tail.", "The rest of the states lies in shells that aren't named, such as most elements' outer s, or in no orbital, as between the atoms. Most metals' empty p shells aren't projected on, so their neighbours' counts and shares take in part of that weight.", "These states are calculated without spin–orbit coupling, which would split Ir 5d.", "The remaining notes are on the crystal's structure and ground state.", "r²SCAN can give a metal moments that are too large, or that the real one lacks, and can choose the wrong order."], "caution": "The crystal's structure or ground state is in some doubt; see the notes after the results.", "values": {"filled_shells": {"Nb 4d": {"electrons_per_atom": 4.3, "centre_eV": -3.32, "lower_mark_eV": -6.2, "upper_mark_eV": -0.7}, "Mn 3d": {"electrons_per_atom": 5.7, "centre_eV": -2.72, "lower_mark_eV": -4.7, "upper_mark_eV": -0.7}, "Ir 5d": {"electrons_per_atom": 7.9, "centre_eV": -3.9, "lower_mark_eV": -5.6, "upper_mark_eV": -1.9}, "Ga 4s": {"electrons_per_atom": 1.1, "centre_eV": -8.13, "lower_mark_eV": -9.6, "upper_mark_eV": -3.3}, "Ga 4p": {"electrons_per_atom": 2.6, "centre_eV": -4.17, "lower_mark_eV": -6.5, "upper_mark_eV": -1.3}}, "states_at_the_fermi_level_per_eV_per_atom": 0.53, "mean_states_per_eV_per_atom_in_ranges_from_the_fermi_level": {"−1.5 to 0 eV": 0.52, "−0.3 to 0 eV": 0.53, "0 to 0.3 eV": 0.78, "0 to 1.5 eV": 0.79}, "shares_at_the_fermi_level_percent": {"Mn 3d": 40, "Nb 4d": 27, "Ir 5d": 17, "Ga 4p": 5, "Ga 4s": 2, "the rest": 9}, "states_at_the_fermi_level_per_eV_per_atom_of_its_element": {"Nb 4d": 0.57, "Mn 3d": 0.84, "Ir 5d": 0.37, "Ga 4s": 0.034, "Ga 4p": 0.11}}, "structure": {"cell": {"a": 6.213}, "sites": [["Nb", "4a", 0, 0, 0], ["Mn", "4c", 0.25, 0.25, 0.25], ["Ir", "4d", 0.75, 0.75, 0.75], ["Ga", "4b", 0.5, 0.5, 0.5]], "relaxed_in": "r²SCAN", "starting_structure": "a calculated one from the Open Quantum Materials Database"}, "ground_state": {"method": "r²SCAN", "program": "our DFT code", "energy_above_hull_meV_per_atom": 121, "magnetic_order": "antiferromagnetic"}, "notes_on_the_results": {"notes": ["Within 1.5 eV of the Fermi level the density of states, per eV and atom and averaged over about 0.1 eV, is highest (1.28) at the upper end of that range. Within 1.5 eV of the Fermi level it is lowest (0.36) at −0.55 eV.", "The remaining notes are on the crystal's structure and ground state.", "In its magnetic order, a distortion strains the crystal by up to 2.1%, which is averaged out in the structure that is given."]}, "run_times": {"this_property": ["Our DFT code, r²SCAN single point with density of states (8 atoms, 384 k-points, 2,475-point k-mesh for the density of states, spin-polarised): 20 s on 16 vCPUs (AMD EPYC)."]}}